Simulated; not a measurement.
{"formula": "CuFeO2", "space_group": "R-3m", "property": "relaxed structure and ground state", "method": {"name": "BLYP", "program": "dft", "in_general": "The crystal is relaxed with density functional theory in a plane-wave PAW code, using BLYP, a GGA functional, with spin. DFT starts from a learned potential's guess (PET-MAD or PET-OMat) where that lies near the starting structure, and from the starting structure too where the guess goes far. A few collinear magnetic orders are tried wherever a moment survives, and the relaxation keeps the starting symmetry unless such an order lowers it. All this is at 0 K, for perfectly ordered crystals, without zero-point energy, spin–orbit coupling, a Hubbard U or long-range dispersion forces."}, "caution": "Some of these results are doubtful; see the notes after them.", "values": {"volume_Å3_per_atom": 12.06, "density_g_per_cm3": 5.21, "formation_energy_eV_per_atom": -1.046, "band_gap_eV": 0.22, "least_direct_gap_eV": 0.28, "magnetic_order": "antiferromagnetic", "net_spin_moment_μB_per_formula_unit": 0.0, "largest_atomic_spin_moment_μB": 3.59}, "structure": {"cell": {"a": 3.111, "c": 17.273}, "sites": [["Cu", "3a", 0, 0, 0], ["Fe", "3b", 0, 0, 0.5], ["O", "6c", 0, 0, 0.107]], "relaxed_in": "BLYP", "starting_structure": "a measured one from the Crystallography Open Database", "before_relaxation": {"space_group": "R-3m", "cell": {"a": 3.035, "c": 17.166}, "sites": [["Cu", "3a", 0, 0, 0], ["Fe", "3b", 0, 0, 0.5], ["O", "6c", 0, 0, 0.104]]}}, "measured": ["Measured at an unlisted temperature: a = 3.035 Å and c = 17.166 Å (Solid State Sciences 5, 1239, 2003; COD 1533117). The relaxed volume is 5.7% larger. In the measured cell, the relaxed fractional coordinates put every atom within 0.06 Å of its measured place."], "notes_on_the_results": {"notes": ["Relaxed CuFeO₂: space group R-3m, 4 atoms in the primitive cell, 12.06 Å³ per atom, 5.21 g/cm³", "Neighbours: Cu has 2 O at 1.85 Å (180° apart). Fe has 6 O at 2.07 Å [FeO₆ octahedron, angles 83 to 97°]. O has 1 Cu at 1.85 Å and 3 Fe at 2.07 Å. The shortest Cu–Cu distance is 3.11 Å, Fe–Fe 3.11 Å and Cu–Fe 3.39 Å.", "Formation energy: −1.046 eV per atom, from fcc Cu (space group Fm-3m), ferromagnetic bcc Fe (space group Im-3m) and O₂ molecules.", "Magnetism: antiferromagnetic, with no net moment. Spins are opposed in 2/3 of the Fe–Fe pairs at 3.11 Å. The moments within atomic spheres, whose radii are about 0.4 of each atom's shortest bond and so grow with it, are Fe ±3.59, O ±0.08 μB.", "This is the lowest state found from 15 collinear starts. On the structure relaxed from parallel spins, rougher runs with fewer k-points give the states these energies in meV per Fe, by the share of Fe–Fe pairs that are opposed: this order (2/3 at 3.10 Å, 1/3 at 5.37 Å and 2/3 at 6.07 Å), −109; 2/3 at 3.10 Å, 1/3 at 5.37 Å and 1/3 at 6.07 Å, −105; 2/3 at 3.10 Å, 2/3 at 5.37 Å and 2/3 at 6.07 Å, −103; 2/3 at 3.10 Å, 2/3 at 5.37 Å and 1/3 at 6.07 Å, −97; parallel, 0. With each relaxed and with the full k-points, this state lies 119 meV per Fe below parallel spins. The list leaves out further states, from −66 up.", "By our own fit to the orders' energies, the Fe–Fe pairs at 3.10 Å favour opposed spins, yet this order has 1/3 of them parallel. So a non-collinear order, which this search leaves out, is likely to be lower.", "This order strains the crystal by up to 0.8% and shifts atoms by up to 0.01 Å, which is averaged out in the structure above.", "Band gap (BLYP): 0.22 eV, indirect. The least direct gap is 0.28 eV. That is in the zone of the magnetic cell, which is 4 times as large as the crystal's primitive cell and folds its bands."]}, "run_times": {"this_calculation": ["BLYP single point, 19 runs: from 2 s (4 atoms, 400 k-points, light settings) to 63 s (16 atoms, 128 k-points, spin-polarised, light settings) on 4 vCPUs, summing to 4.6 min.", "BLYP single point, 4 runs (spin-polarised): from 10 s (16 atoms, 400 k-points, light settings) to 28 s (8 atoms, 972 k-points) on 16 vCPUs, summing to 78 s.", "BLYP relaxation, 3 runs (4 atoms): from 6 s (1,323 k-points, 3 steps) to 69 s (864 k-points, spin-polarised, 7 steps) on 4 vCPUs, summing to 1.7 min.", "BLYP relaxation, 5 runs (spin-polarised): from 16 s (4 atoms, 4,624 k-points, 4 steps) to 2.0 min (16 atoms, 225 k-points, 9 steps) on 16 vCPUs, summing to 4.0 min.", "BLYP single point with band energies, 3 runs (16 atoms, 216 k-points, spin-polarised): from 23 s (bands at 72 k-points) to 60 s (bands at 181 k-points) on 16 vCPUs, summing to 2.1 min.", "Together these used 2.4 vCPU-hours."]}}